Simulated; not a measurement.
{"formula": "FePt2Be", "space_group": "P4/mmm", "property": "Bader charges", "method": {"name": "r²SCAN, with Bader's analysis of the density", "program": "our DFT code", "known_error": "In our tests on over 100 crystals, our DFT code's and VASP's mean charges of an element differed by 0.01 e in the median, and by about 0.3 e at most, in perchlorates, where our DFT code's match a calculation with all the electrons."}, "notes": ["A Bader charge is not an oxidation state: in a salt it's usually smaller, and in an alloy it also counts how the atoms share the space.", "Our own script averages the atoms' charges, and gives any maximum of the density on a bond between two like atoms of a non-metal or metalloid to those atoms.", "Electrons between the atoms, as in an electride, count as an atom's unless the density has a maximum there.", "The values leave out spin–orbit coupling.", "The remaining notes are on the crystal's structure and ground state.", "r²SCAN can give a metal moments that are too large, or that the real one lacks, and can choose the wrong order."], "values": {"mean_charges_e": {"Fe": 0.79, "Pt": -1.21, "Be": 1.63}, "mean_basin_volumes_Å3": {"Fe": 10.2, "Pt": 19.2, "Be": 1.9}}, "structure": {"cell": {"a": 2.749, "c": 6.684}, "sites": [["Fe", "1a", 0, 0, 0], ["Pt", "2h", 0.5, 0.5, 0.2806], ["Be", "1b", 0, 0, 0.5]], "relaxed_in": "r²SCAN", "starting_structure": "a calculated one, made by putting other elements into a structure from the Materials Project or the Crystallography Open Database and relaxing it with the learned potential PET-OMat"}, "ground_state": {"method": "r²SCAN", "program": "our DFT code", "energy_above_hull_meV_per_atom": 0, "magnetic_order": "ferromagnetic"}, "run_times": {"this_property": ["Our DFT code, r²SCAN single point with Bader charges (4 atoms, 4,624 k-points, spin-polarised): 94 s on 4 vCPUs (Intel Xeon)."]}}